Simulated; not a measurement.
{"series": "O on P's site in different crystals", "what_changes": "the host, in order of its band gap", "about": "These values are gathered from the members' own records, and the series may have further members that aren't given here. A pair of members is compared in the methods that have both. The methods disagree on it if two put it in opposite orders, each by more than any stated margin, and it's otherwise too close to tell if one is within that margin. Signs are counted likewise. A percentage is null where the mean size is within the margin. Agreement between methods doesn't show that they're right.", "quantities": [{"quantity": "the donor level, at which it stops being positive, in eV below the conduction-band bottom", "methods_and_checks": ["Each member is one guest atom in a supercell at one k-point, corrected for the cell's size, and usually by a larger cell in r²SCAN, which in narrow gaps has four. With VASP its structures were searched for in PBEsol and relaxed in r²SCAN, with rVV10 where that is named. The hybrids HSE06 and DD-RSH-CAM, in our DFT code, start mainly from those and from each other's, and r²SCAN's levels are set against HSE06's band edges, so the three aren't independent. Spin–orbit coupling is left out. Where an element has several sites, members may be on different ones. A value that isn't settled is left out, and the members' own records have further doubts. On 104 measured levels r²SCAN was 14% of the gap off on average, which passed our mark. It missed on 3d metals on a site and in Ge. On 105 measured levels HSE06 was 13% of the gap off on average, which passed our mark. It missed on 3d metals on a site, on interstitials and in Ge. On 98 measured levels DD-RSH-CAM was 16% of the gap off on average, which passed our mark. It missed on 3d metals on a site, on interstitials, in Ge, on single acceptors, on interstitial hydrogen and on 3d metals. The tests of the method as it's run here weren't blind: the calculation, and our rules for which values count, were refined after results on those cases had been seen, though nothing was fitted to them. In earlier blind tests against measurement, all three passed our mark on hydrogen and missed it on single donors, and r²SCAN passed it on 3d metals and missed it on single acceptors. A level in the gap is never negative, so the tally of signs says nothing here."], "members": [{"member": "In4AsP3 (P-43m)", "r²SCAN+rVV10": 0.21, "HSE06": 0.14, "DD-RSH-CAM": 0.19}, {"member": "InP (F-43m)", "note": "It has no larger supercell.", "r²SCAN+rVV10": 0.51, "HSE06": 0.43, "DD-RSH-CAM": 0.49}, {"member": "BP (F-43m)", "r²SCAN": 1.21, "HSE06": 1.2, "DD-RSH-CAM": 1.19}, {"member": "GaP (F-43m)", "note": "It is (+1/−1) in DD-RSH-CAM. It was also given starting structures that our other runs suggested, which other members may have lacked.", "r²SCAN": 0.97, "HSE06": 0.86, "DD-RSH-CAM": 0.89}, {"member": "Ga3AlP4 (P-43m)", "note": "It isn't settled in r²SCAN.", "HSE06": 0.81, "DD-RSH-CAM": 0.86}, {"member": "InAlP2 (P-4m2)", "note": "It is (+1/−1) in each method.", "r²SCAN": 1.22, "HSE06": 1.17, "DD-RSH-CAM": 1.25}, {"member": "AlP (F-43m)", "note": "It isn't settled in r²SCAN.", "HSE06": 0.52, "DD-RSH-CAM": 0.65}, {"member": "GaAl3P4 (P-43m)", "note": "It isn't settled in r²SCAN.", "HSE06": 0.66, "DD-RSH-CAM": 0.74}, {"member": "InAl3P4 (P-43m)", "note": "It is (+1/−1) in each method.", "r²SCAN": 0.92, "HSE06": 0.93, "DD-RSH-CAM": 1.02}], "agreement": {"margin": 0.05, "all methods": {"on_each_member's_sign": {"agree": 9, "disagree": 0}, "on_each_pair's_order": {"agree": 33, "disagree": 0, "too_close_to_tell": 3}}, "DD-RSH-CAM against HSE06": {"on_each_member's_sign": {"agree": 9, "disagree": 0}, "on_each_pair's_order": {"agree": 34, "disagree": 0, "too_close_to_tell": 2}, "mean_difference": 0.0622, "mean_absolute_difference_as_percent_of_the_mean_size": 8.6, "mean_absolute_difference_in_changes_between_members_as_percent_of_their_mean_size": 11.1}, "r²SCAN against HSE06": {"on_each_member's_sign": {"agree": 4, "disagree": 0}, "on_each_pair's_order": {"agree": 4, "disagree": 0, "too_close_to_tell": 2}, "mean_difference": 0.04, "mean_absolute_difference_as_percent_of_the_mean_size": 4.3, "mean_absolute_difference_in_changes_between_members_as_percent_of_their_mean_size": 31.7}, "r²SCAN+rVV10 against HSE06": {"on_each_member's_sign": {"agree": 2, "disagree": 0}, "on_each_pair's_order": {"agree": 1, "disagree": 0}, "mean_difference": 0.075, "mean_absolute_difference_as_percent_of_the_mean_size": 26.3, "mean_absolute_difference_in_changes_between_members_as_percent_of_their_mean_size": 3.4}}}, {"quantity": "the acceptor level, at which it turns negative, in eV above the valence-band top", "methods_and_checks": ["Each member is one guest atom in a supercell at one k-point, corrected for the cell's size, and usually by a larger cell in r²SCAN, which in narrow gaps has four. With VASP its structures were searched for in PBEsol and relaxed in r²SCAN, with rVV10 where that is named. The hybrids HSE06 and DD-RSH-CAM, in our DFT code, start mainly from those and from each other's, and r²SCAN's levels are set against HSE06's band edges, so the three aren't independent. Spin–orbit coupling is left out. Where an element has several sites, members may be on different ones. A value that isn't settled is left out, and the members' own records have further doubts. On 104 measured levels r²SCAN was 14% of the gap off on average, which passed our mark. It missed on 3d metals on a site and in Ge. On 105 measured levels HSE06 was 13% of the gap off on average, which passed our mark. It missed on 3d metals on a site, on interstitials and in Ge. On 98 measured levels DD-RSH-CAM was 16% of the gap off on average, which passed our mark. It missed on 3d metals on a site, on interstitials, in Ge, on single acceptors, on interstitial hydrogen and on 3d metals. The tests of the method as it's run here weren't blind: the calculation, and our rules for which values count, were refined after results on those cases had been seen, though nothing was fitted to them. In earlier blind tests against measurement, all three passed our mark on hydrogen and missed it on single donors, and r²SCAN passed it on 3d metals and missed it on single acceptors. A level in the gap is never negative, so the tally of signs says nothing here."], "members": [{"member": "In4AsP3 (P-43m)", "r²SCAN+rVV10": 1.07, "HSE06": 1.05, "DD-RSH-CAM": 1.09}, {"member": "InP (F-43m)", "note": "It has no larger supercell.", "r²SCAN+rVV10": 1.25, "HSE06": 1.32, "DD-RSH-CAM": 1.3}, {"member": "BP (F-43m)", "r²SCAN": 1.87, "HSE06": 1.82, "DD-RSH-CAM": 1.74}, {"member": "GaP (F-43m)", "note": "It is (+1/−1) in DD-RSH-CAM. It was also given starting structures that our other runs suggested, which other members may have lacked.", "r²SCAN": 1.44, "HSE06": 1.43, "DD-RSH-CAM": 1.42}, {"member": "Ga3AlP4 (P-43m)", "note": "It isn't settled in r²SCAN.", "HSE06": 1.5, "DD-RSH-CAM": 1.54}, {"member": "InAlP2 (P-4m2)", "note": "It is (+1/−1) in each method.", "r²SCAN": 1.04, "HSE06": 1.1, "DD-RSH-CAM": 1.12}, {"member": "AlP (F-43m)", "note": "It isn't settled in r²SCAN.", "HSE06": 2.0, "DD-RSH-CAM": 2.09}, {"member": "GaAl3P4 (P-43m)", "note": "It isn't settled in r²SCAN.", "HSE06": 1.79, "DD-RSH-CAM": 1.87}, {"member": "InAl3P4 (P-43m)", "note": "It is (+1/−1) in each method.", "r²SCAN": 1.48, "HSE06": 1.47, "DD-RSH-CAM": 1.53}], "agreement": {"margin": 0.05, "all methods": {"on_each_member's_sign": {"agree": 9, "disagree": 0}, "on_each_pair's_order": {"agree": 32, "disagree": 0, "too_close_to_tell": 4}}, "DD-RSH-CAM against HSE06": {"on_each_member's_sign": {"agree": 9, "disagree": 0}, "on_each_pair's_order": {"agree": 32, "disagree": 0, "too_close_to_tell": 4}, "mean_difference": 0.0244, "mean_absolute_difference_as_percent_of_the_mean_size": 3.3, "mean_absolute_difference_in_changes_between_members_as_percent_of_their_mean_size": 16.4}, "r²SCAN against HSE06": {"on_each_member's_sign": {"agree": 4, "disagree": 0}, "on_each_pair's_order": {"agree": 5, "disagree": 0, "too_close_to_tell": 1}, "mean_difference": 0.0025, "mean_absolute_difference_as_percent_of_the_mean_size": 2.2, "mean_absolute_difference_in_changes_between_members_as_percent_of_their_mean_size": 15.0}, "r²SCAN+rVV10 against HSE06": {"on_each_member's_sign": {"agree": 2, "disagree": 0}, "on_each_pair's_order": {"agree": 1, "disagree": 0}, "mean_difference": -0.025, "mean_absolute_difference_as_percent_of_the_mean_size": 3.8, "mean_absolute_difference_in_changes_between_members_as_percent_of_their_mean_size": 33.3}}}, {"quantity": "formation energy from the elements at 0 K, with the Fermi level in mid-gap, in eV", "methods_and_checks": ["The guest comes from its element at 0 K, and any atom that it replaces returns to its own, so no compound limits their chemical potentials. The Fermi level is in the middle of HSE06's gap, and each method has its own lowest charge there. The elements have r²SCAN's structures and magnetic orders in each method, but for weak moments and moves worth under 0.05 eV, and any change that r²SCAN found in a larger supercell is added in each. Unless it's noted otherwise, the r²SCAN and rev-vdW-DF2 values are VASP's, shifted by our DFT code's difference from it on single points in r²SCAN. The HSE06 value comes from the same code and supercells as its levels, with no dispersion forces. The rev-vdW-DF2 value comes from single points in VASP on r²SCAN's structures and spins, at each charge within 0.5 eV of the lowest in r²SCAN. HSE06's and rev-vdW-DF2's formation energies haven't been checked against measurements."], "members": [{"member": "In4AsP3 (P-43m)", "r²SCAN+rVV10": -1.0, "HSE06": -0.64, "rev-vdW-DF2": -1.33}, {"member": "InP (F-43m)", "note": "It has no larger supercell.", "r²SCAN+rVV10": -0.84, "HSE06": -0.49, "rev-vdW-DF2": -1.13}, {"member": "BP (F-43m)", "r²SCAN": 1.18, "HSE06": 1.59, "rev-vdW-DF2": 0.96}, {"member": "GaP (F-43m)", "note": "The charge in mid-gap is +1 in r²SCAN, +1 in HSE06, 0 in rev-vdW-DF2. It was also given starting structures that our other runs suggested, which other members may have lacked.", "r²SCAN": -0.25, "HSE06": -0.13, "rev-vdW-DF2": -0.63}, {"member": "Ga3AlP4 (P-43m)", "HSE06": -0.7}, {"member": "InAlP2 (P-4m2)", "r²SCAN": -1.53, "HSE06": -1.25, "rev-vdW-DF2": -1.97}, {"member": "AlP (F-43m)", "HSE06": -1.49}, {"member": "GaAl3P4 (P-43m)", "HSE06": -1.62}, {"member": "InAl3P4 (P-43m)", "r²SCAN": -1.52, "HSE06": -1.26, "rev-vdW-DF2": -1.7}], "agreement": {"margin": 0.1, "all methods": {"on_each_member's_sign": {"agree": 6, "disagree": 0}, "on_each_pair's_order": {"agree": 14, "disagree": 0, "too_close_to_tell": 1}}, "rev-vdW-DF2 against HSE06": {"on_each_member's_sign": {"agree": 6, "disagree": 0}, "on_each_pair's_order": {"agree": 14, "disagree": 0, "too_close_to_tell": 1}, "mean_difference": -0.603, "mean_absolute_difference_as_percent_of_the_mean_size": 67.5, "mean_absolute_difference_in_changes_between_members_as_percent_of_their_mean_size": 11.1}, "r²SCAN against HSE06": {"on_each_member's_sign": {"agree": 4, "disagree": 0}, "on_each_pair's_order": {"agree": 5, "disagree": 0, "too_close_to_tell": 1}, "mean_difference": -0.268, "mean_absolute_difference_as_percent_of_the_mean_size": 25.3, "mean_absolute_difference_in_changes_between_members_as_percent_of_their_mean_size": 9.2}, "r²SCAN+rVV10 against HSE06": {"on_each_member's_sign": {"agree": 2, "disagree": 0}, "on_each_pair's_order": {"agree": 1, "disagree": 0}, "mean_difference": -0.355, "mean_absolute_difference_as_percent_of_the_mean_size": 62.8, "mean_absolute_difference_in_changes_between_members_as_percent_of_their_mean_size": 6.7}}}]}